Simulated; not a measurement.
{"formula": "Ga7AlO12", "space_group": "P-1", "property": "effective masses", "method": {"name": "r²SCAN without spin–orbit coupling or phonons, as the bare bands' conductivity masses, averaged over each edge's carriers at 300 K", "program": "The DFT code and BoltzTraP2 26.3.1", "known_error": "We have no test on bands as narrow as its holes', whose masses depend strongly on the functional, and whose real carriers often hop as small polarons, while in our tests the electrons' masses of 12 semiconductors were 8% off HSE06's."}, "notes": ["A carrier's mass is the harmonic mean over directions.", "The distance to the next band is the least at one k-point, among the states within 0.1 eV of the edge.", "The calculated cell is nearly 4 copies of a smaller one. That folds the bands, so the next band can be the same one, brought from another wavevector.", "The remaining notes are on the crystal's structure and ground state.", "The gap in r²SCAN is typically 20 to 30% too narrow, by our tests."], "values": {"electron_mass_mₑ": 0.29, "electron_masses_by_direction_mₑ": {"at 45° from the normal to the ab plane": 0.28, "at 33° from a": 0.29, "at 44° from c": 0.3}, "electron_density_of_states_mass_mₑ": 0.28, "effective_density_of_conduction_states_at_300_K_per_cm3": 3.8e+18, "distance_to_the_next_conduction_band_eV": 2.89, "hole_mass_mₑ": 4.2, "hole_masses_by_direction_mₑ": {"at 38° from the normal to the ab plane": 2.7, "at 11° from a": 4.3, "at 45° from c": 9.6}, "hole_density_of_states_mass_mₑ": 6.3, "effective_density_of_valence_states_at_300_K_per_cm3": 4e+20, "distance_to_the_next_valence_band_eV": 0.02}, "structure": {"cell": {"a": 7.48, "b": 7.593, "c": 8.363, "alpha": 72.73, "beta": 75.3, "gamma": 67.4}, "sites": [["Ga", "2i", 0.0273, 0.291, 0.2881], ["Ga", "2i", 0.0935, 0.0899, 0.7048], ["Ga", "2i", 0.1635, 0.6586, 0.0444], ["Ga", "2i", 0.2259, 0.4576, 0.4614], ["Ga", "2i", 0.2768, 0.0415, 0.0368], ["Ga", "2i", 0.3427, 0.8434, 0.4545], ["Ga", "2i", 0.4102, 0.4113, 0.7969], ["Al", "2i", 0.4709, 0.21, 0.2102], ["O", "2i", 0.0376, 0.3103, 0.5267], ["O", "2i", 0.0516, 0.276, 0.0557], ["O", "2i", 0.1235, 0.8831, 0.618], ["O", "2i", 0.1249, 0.8677, 0.1315], ["O", "2i", 0.197, 0.4721, 0.6954], ["O", "2i", 0.2207, 0.4358, 0.2195], ["O", "2i", 0.2924, 0.0622, 0.2753], ["O", "2i", 0.3099, 0.0189, 0.8047], ["O", "2i", 0.3752, 0.6338, 0.3697], ["O", "2i", 0.3802, 0.6229, 0.878], ["O", "2i", 0.4496, 0.2231, 0.4359], ["O", "2i", 0.4619, 0.1936, 0.9779]], "relaxed_in": "r²SCAN", "starting_structure": "an ordered model of a disordered alloy, made by putting other elements into a structure from the Materials Project or the Crystallography Open Database and relaxing it with the learned potential PET-OMat"}, "ground_state": {"method": "r²SCAN", "program": "dft", "energy_above_hull_meV_per_atom": 2, "magnetic_order": "none"}, "run_times": {"this_property": ["r²SCAN single point with band energies, 6 runs (40 atoms, 3×3×3 k-mesh): from 9 s (bands at 1 k-point) to 63 s (bands at 320 k-points) on 16 vCPUs (AMD EPYC), summing to 4.2 min.", "BoltzTraP2, band interpolation and Boltzmann transport (40 atoms, 7 bands, 594 irreducible k-points): 7 s on 4 vCPUs (Intel Xeon).", "Together these used 67 vCPU-minutes."]}}